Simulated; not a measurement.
{"formula": "TiPO4", "space_group": "Cmcm", "property": "surface energy and band edges", "of": {"face": "(1 1 0)", "termination": "P, with O at 0.23 Å beneath it as cut"}, "method": {"name": "r²SCAN+U (U = 1.4 eV on Ti) on a slab, with HSE06 for the band edges that are marked so", "program": "dft", "known_error": "Magnets with a gap are untested, and on ten faces of other crystals ionisation energies were on average 0.8 eV too low in r²SCAN and 0.4 eV off in HSE06, and up to 1.7 and 1.1 too low. No slab in those tests had a U."}, "notes": ["The slab was started in the crystal's magnetic order, and no other was tried at the face.", "The band edges are the crystal's own, and leave out the face's states in the gap.", "The moments are sizes, for each element's outermost atoms, however deep those lie. Each is within a sphere whose radius is about 0.4 of its atom's shortest bond, so a change in that bond at the face changes the value by that alone.", "The cut breaks 6.5 P–O (1.56 Å) bonds per nm², for the two new faces together.", "The slab is bare and stoichiometric. A learned potential (PET-OMat) chose its cut and starting positions, from which r²SCAN+U relaxed it, with its middle held. A reconstruction may have been missed.", "The remaining notes are on the crystal's structure and ground state.", "r²SCAN+U can choose the wrong magnetic order, or give one to a crystal that really has none.", "A U can give moments to a compound with one d electron that really has none, as it does the metal SrVO₃, and VO₂, whose ions really pair."], "caution": "Some of these results are doubtful; see the notes after them.", "structure": {"cell": {"a": 5.305, "b": 7.932, "c": 6.434}, "sites": [["Ti", "4a", 0, 0, 0], ["P", "4c", 0, 0.3496, 0.25], ["O", "8f", 0, 0.2423, 0.0541], ["O", "8g", 0.2411, 0.4617, 0.25]], "relaxed_in": "r²SCAN+U (U = 1.4 eV on Ti)", "starting_structure": "a measured one from the Crystallography Open Database", "slab": {"atoms": 72, "thickness_A": 26.5, "surface_cell": {"a": 4.77, "b": 6.43, "gamma": 90.0}}}, "values": {"surface_energy_J_per_m2": 1.28, "ionisation_energy_eV": 6.16, "electron_affinity_eV": 3.98, "ionisation_energy_hse06_eV": 6.75, "electron_affinity_hse06_eV": 3.5, "gap_at_face_eV": 1.13, "empty_surface_states_below_conduction_bottom_eV": 1.05, "tensile_surface_stress_averaged_over_directions_N_per_m": 3.2, "outer_atoms_move_out_from_slab_middle_A": {"P": 0.16}, "moment_within_spheres_of_topmost_atoms_μB": {"Ti": 0.0}, "their_moment_within_spheres_in_the_crystal_μB": {"Ti": 0.7}}, "ground_state": {"method": "r²SCAN+U", "program": "dft", "energy_above_hull_meV_per_atom": 0, "magnetic_order": "antiferromagnetic"}, "notes_on_the_results": {"notes": ["In HSE06 the crystal and the slab may have their open shells in different states, so its band edges are less sure.", "In the slab's middle, the orbitals that have a U started from the crystal's own filling. Near its faces they went on from a thinner slab's, which had started from that too. The free atoms were slightly shaken. Some or all of the outer Ti ions ended in another filling than the crystal's. The outer ions' other fillings weren't searched, and one may lie lower."]}, "run_times": {"this_property": ["The learned potential PET-OMat, first guess at the structure, which DFT may not use (24 atoms): 8 s on 4 vCPUs (AMD EPYC).", "The learned potential PET-OMat, screening and relaxations of candidate slabs, 4 runs: from 2.4 min (at most 96 atoms, 1 face) to 12 min (at most 200 atoms, 5 faces) on 16 vCPUs, summing to 23 min.", "r²SCAN+U relaxation in a fixed cell, 8 runs (spin-polarised): from 44 s (24 atoms, 56 k-points, 6 steps) to 6.4 min (120 atoms, 6 k-points, cell with vacuum, 8 steps) on 16 vCPUs (Intel Xeon), summing to 24 min.", "r²SCAN+U single point, 10 runs (spin-polarised): from 6 s (24 atoms, 60 k-points) to 3.4 min (120 atoms, 8 k-points, cell with vacuum) on 16 vCPUs, summing to 10 min.", "r²SCAN+U single point with band energies, 2 runs (spin-polarised, cell with vacuum): 3.7 min (72 atoms, 20 k-points, bands at 29 k-points) and 7.5 min (120 atoms, 8 k-points, bands at 17 k-points) on 16 vCPUs (Intel Xeon).", "r²SCAN+U single point with band energies (24 atoms, 30 k-points, bands at 1 k-point, spin-polarised): 28 s on 4 vCPUs (Intel Xeon).", "HSE06 single point with band energies (24 atoms, 30 k-points, bands at 2 k-points, spin-polarised): 60 s on 16 vCPUs (Intel Xeon).", "HSE06 single point (48 atoms, 6 k-points, spin-polarised, cell with vacuum): 9.4 min on 16 vCPUs (AMD EPYC).", "HSE06 single point, unfinished (72 atoms, 4 k-points, spin-polarised, cell with vacuum): 13 h on 16 vCPUs (AMD EPYC).", "Together these used 221 vCPU-hours.", "These runs were for 3 cuts of its faces together."]}}